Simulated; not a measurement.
{"formula": "PbS2", "space_group": "I4/mcm", "property": "lattice thermal conductivity", "of": {"temperature_K": 600}, "method": {"name": "the phonons' Boltzmann equation with three-phonon, four-phonon and isotope scattering, and wave-like tunnelling between branches, on forces from r²SCAN", "program": "The DFT code, phono3py 4.13 and FourPhonon 1.3, with our own scripts for the force constants", "known_error": "Our test against measurement left out runs that failed such a check."}, "notes": ["Wavevectors q are in the reciprocal axes of the conventional cell.", "The vibrations are calculated without spin–orbit coupling, which can shift them with such heavy atoms.", "The remaining notes are on the crystal's structure and ground state.", "Without spin–orbit coupling, the gap in r²SCAN of a compound of Pb, Bi or Po can be far wider than the real one, as it is in PbTe and Bi₂Te₃.", "With spin–orbit coupling a gap in r²SCAN is usually too narrow, so it needn't be nearer the real one than the gap without."], "caution": "Some of these results are doubtful; see the notes after them.", "structure": {"cell": {"a": 6.153, "c": 7.552}, "sites": [["Pb", "4a", 0, 0, 0.25], ["S", "8h", 0.1194, 0.6194, 0]], "relaxed_in": "r²SCAN", "starting_structure": "a calculated one from the Materials Project"}, "values": {"conductivity_W_per_m_K": null}, "ground_state": {"method": "r²SCAN", "program": "dft", "energy_above_hull_meV_per_atom": 45, "magnetic_order": "none"}, "notes_on_the_results": {"notes": ["The conductivity isn't settled, since the fitted force constants miss the harmonic forces by 6.3%, where the limit is 5%. That is a failure of the fit, which can come of displacing a loosely held atom too far, and isn't a finding about the crystal.", "Its phonons' widths are on average 22.7% of their frequencies, counting none as over 100%, where we trust this perturbation theory only up to 8%. Without four-phonon scattering, whose calculated rates are unsure once they are so high, the mean width would be 14.3%. The solution itself came to 0.56 W/(m K), as a mean over directions. That and the figures below may be far off, and count as no values. In our tests, crystals that were too anharmonic mostly came out at 0.4 to 0.9 times their measured conductivities, but CuI at 4 times. The force constants were fitted to the forces in 108 randomly displaced supercells, with Born charges found by perturbation theory with r²SCAN.", "By direction, the solution came to 0.61 W/(m K) in the plane of a and b, and 0.46 along c.", "The heat capacity is 1.71 MJ/(m³ K). In displacements as large as classical thermal motion's, the cubic forces are 29% of the harmonic ones. The strongest bonds set that figure, which says little of a loosely held atom. Over all the modes, most of which carry little heat, the phonons' widths are on average 22.7% of their frequencies, and would be 14.3% without four-phonon scattering. Four-phonon collisions make 38% of the scattering of those that carry the heat.", "Half of the heat is carried by phonons below 38 cm⁻¹, and nine tenths below 137, in a spectrum that reaches 490 and whose widest gap runs from 226 to 471. Half is carried by free paths of over 1.2 nm, in modes that hold 3.5% of the heat capacity. Half is carried by phonons that are faster than 1.7 km/s, and half by those that live longer than 0.98 ps. These medians follow whichever modes still carry the heat, so more scattering can raise them.", "By frequency, in steps of 20 cm⁻¹ from zero, the shares of the heat are 24, 28, 15, 9, 5, 5, 4, 3 and 3%, with 4% above 180. By branch, counted from the lowest at each wavevector, the first 6 carry 13, 19, 26, 7, 6 and 7%, and the other 12 together 21%.", "These are the 8 modes with the largest shares of the heat on this mesh of 2,178 wavevectors, each with its number of equivalent wavevectors, its frequency, speed and lifetime, and their joint share: branch 3 at q = (1/11, 0, 0), ×4, 18 cm⁻¹, 3.5 km/s, 15 ps, 5.3%; branch 3 at q = (0, 0, 1/9), ×2, 17 cm⁻¹, 3.5 km/s, 19 ps, 3.4%; branch 1 at q = (1/11, 0, 1/9), ×8, 13 cm⁻¹, 1.8 km/s, 19 ps, 2.8%; branch 3 at q = (1/11, 0, 1/9), ×8, 25 cm⁻¹, 3.4 km/s, 4.8 ps, 2.7%; branch 3 at q = (1/11, 1/11, 0), ×4, 29 cm⁻¹, 4.0 km/s, 6.6 ps, 2.5%; branch 2 at q = (1/11, 0, 0), ×4, 13 cm⁻¹, 2.5 km/s, 13 ps, 2.2%; branch 2 at q = (1/11, 0, 1/9), ×8, 15 cm⁻¹, 2.1 km/s, 8.6 ps, 2.0%; branch 3 at q = (1/11, 1/11, 1/9), ×8, 32 cm⁻¹, 3.6 km/s, 2.9 ps, 1.6%. The modes nearest Γ also stand for the longer waves that the mesh misses, so their shares, and those of the lowest frequencies, depend on the mesh. The four-phonon rates are sampled at random, so the lifetime and share of a mode that is scattered mostly that way can be far off.", "It would be 46% higher without four-phonon scattering, the same with one isotope of each element, and the same by relaxation times, which treat every collision as resisting the flow. Tunnelling between modes gives 38% of it, or 0.22 W/(m K), which is left out of the shares of the heat above. Our own correction for the longest sound waves, which phono3py's mesh samples poorly, gives 6% of the conductivity. In grains of 100 nm, whose walls scatter every phonon, it is 0.53 W/(m K), or 95% as much. Of the heat in those grains, tunnelling aside, half is carried below 43 cm⁻¹ and nine tenths below 144, and the lowest three branches carry 54%. With the bulk crystal's tunnelling, the conductivity within such a grain is 0.58 W/(m K) along a, 0.58 along b and 0.43 along c. Tunnelling isn't calculated again for the mean values without four-phonon scattering, with one isotope of each element and in grains, but is held at 0.22 W/(m K).", "By the fitted force constants, the lowest optical mode at Γ is 43 cm⁻¹, moving the atoms mostly perpendicular to c, with 98% of its kinetic energy on Pb; and the lowest mode of the waves that double the cell, at q = (1/2, 1/2, 0), is 24 cm⁻¹, moving the atoms mostly perpendicular to c, with 99% of its kinetic energy on Pb. Under 40 cm⁻¹ the fit can be off by tens of cm⁻¹, and can hide a weak instability.", "At 600 K its phonons are strongly damped. Heat then also shifts their frequencies, which is left out, and can change the value by a third or more.", "A separate calculation of its harmonic spectrum, by frozen waves, found no imaginary mode at its own wavevectors."]}, "run_times": {"this_property": ["Drawing of randomly displaced supercells: 1 s on 4 vCPUs (AMD EPYC).", "r²SCAN single point, 110 runs: from 6 s (18 atoms, 12 k-points) to 31 s (30 atoms, 12 k-points) on 4 vCPUs (AMD EPYC), summing to 29 min.", "r²SCAN single point, 2 runs (30 atoms, 16 k-points): 11 to 13 s each on 16 vCPUs (AMD EPYC).", "r²SCAN DFPT permittivity and Born charges with their ground state (6 atoms, 144 k-points, 8×8×8 k-mesh for the density and further k-points of its own for the field's response): 79 s on 4 vCPUs (AMD EPYC).", "phono3py and FourPhonon, phonon Boltzmann transport with three-phonon scattering and randomly sampled four-phonon processes, after a fit of force constants to given forces (6 atoms, 2,178 three-phonon q-points): 2.5 min on 16 vCPUs (Intel Xeon).", "Together these used 2.8 vCPU-hours."]}}